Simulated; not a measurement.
{"formula": "Mg3(PO4)2·8H2O", "space_group": "C2/c", "property": "electric field gradients and quadrupole couplings", "method": {"name": "r²SCAN+rVV10", "program": "dft", "known_error": "In our tests on 74 crystals, 83 quadrupole couplings of various elements lay typically 10% from the measured ones, and within 25% four times in five, though small ones can be far off."}, "notes": ["The gradients are for atoms at rest. Vzz is the tensor's principal value of largest size. A coupling is the size of eQVzz/h, for the isotope's tabulated quadrupole moment Q (Stone, IAEA, INDC(NDS)-0833, 2021). A site's number counts its element's sites in the structure's order.", "Our tests had no ²H. Where water or a CH₃, NH₃ or NH₄ group turns, a measured coupling is an average, and can be far smaller.", "The remaining notes are on the crystal's structure and ground state.", "The gap in r²SCAN+rVV10 is typically 20 to 30% too narrow, by our tests."], "caution": "Some of these results are doubtful; see the notes after them.", "structure": {"cell": {"a": 4.634, "b": 27.242, "c": 9.873, "beta": 102.24}, "sites": [["Mg", "4e", 0, 0.0765, 0.25], ["Mg", "4e", 0, 0.1851, 0.25], ["Mg", "4e", 0, 0.3712, 0.25], ["H", "8f", 0.0089, 0.0894, 0.623], ["H", "8f", 0.0127, 0.1693, 0.6248], ["H", "8f", 0.1332, 0.4621, 0.8768], ["H", "8f", 0.1434, 0.2734, 0.8784], ["H", "8f", 0.1911, 0.0105, 0.649], ["H", "8f", 0.2318, 0.308, 0.4374], ["H", "8f", 0.2423, 0.2676, 0.2116], ["H", "8f", 0.2384, 0.4247, 0.4529], ["P", "8f", 0.0725, 0.3682, 0.9356], ["O", "8f", 0.1141, 0.3212, 0.5944], ["O", "8f", 0.1172, 0.4153, 0.5951], ["O", "8f", 0.1806, 0.2398, 0.1498], ["O", "8f", 0.1837, 0.0253, 0.1452], ["O", "8f", 0.1801, 0.1313, 0.1461], ["O", "8f", 0.2104, 0.0754, 0.6409], ["O", "8f", 0.2107, 0.1847, 0.6515], ["O", "8f", 0.2185, 0.3691, 0.0932]], "relaxed_in": "r²SCAN+rVV10", "starting_structure": "a calculated one from the Materials Project"}, "values": {"sites": {"Mg1": {"Vzz_1e21_V_per_m2": 0.27, "asymmetry": 0.97, "isotope": "25Mg", "quadrupole_coupling_size_MHz": 1.28, "highest_NQR_line_MHz": 0.34}, "Mg2": {"Vzz_1e21_V_per_m2": 0.39, "asymmetry": 0.81, "Vzz_axis": "at 77° to its shortest bond (to O)", "isotope": "25Mg", "quadrupole_coupling_size_MHz": 1.88, "highest_NQR_line_MHz": 0.514}, "Mg3": {"Vzz_1e21_V_per_m2": -1.21, "asymmetry": 0.04, "Vzz_axis": "towards a neighbouring O", "isotope": "25Mg", "quadrupole_coupling_size_MHz": 5.83, "highest_NQR_line_MHz": 1.75}, "H1": {"Vzz_1e21_V_per_m2": 3.08, "asymmetry": 0.1, "isotope": "2H", "quadrupole_coupling_size_MHz": 0.213, "highest_NQR_line_MHz": 0.165}, "H2": {"Vzz_1e21_V_per_m2": 2.93, "asymmetry": 0.12, "isotope": "2H", "quadrupole_coupling_size_MHz": 0.202, "highest_NQR_line_MHz": 0.158}, "H3": {"Vzz_1e21_V_per_m2": 3.37, "asymmetry": 0.14, "isotope": "2H", "quadrupole_coupling_size_MHz": 0.233, "highest_NQR_line_MHz": 0.183}, "H4": {"Vzz_1e21_V_per_m2": 3.32, "asymmetry": 0.14, "isotope": "2H", "quadrupole_coupling_size_MHz": 0.23, "highest_NQR_line_MHz": 0.18}, "H5": {"Vzz_1e21_V_per_m2": 3.44, "asymmetry": 0.14, "isotope": "2H", "quadrupole_coupling_size_MHz": 0.238, "highest_NQR_line_MHz": 0.187}, "H6": {"Vzz_1e21_V_per_m2": 3.11, "asymmetry": 0.11, "isotope": "2H", "quadrupole_coupling_size_MHz": 0.215, "highest_NQR_line_MHz": 0.167}, "H7": {"Vzz_1e21_V_per_m2": 3.58, "asymmetry": 0.12, "isotope": "2H", "quadrupole_coupling_size_MHz": 0.247, "highest_NQR_line_MHz": 0.193}, "H8": {"Vzz_1e21_V_per_m2": 2.58, "asymmetry": 0.09, "isotope": "2H", "quadrupole_coupling_size_MHz": 0.179, "highest_NQR_line_MHz": 0.138}, "P": {"Vzz_1e21_V_per_m2": 1.0, "asymmetry": 0.56}, "O1": {"Vzz_1e21_V_per_m2": 8.73, "asymmetry": 0.06, "isotope": "17O", "quadrupole_coupling_size_MHz": 5.4, "highest_NQR_line_MHz": 1.62}, "O2": {"Vzz_1e21_V_per_m2": 8.7, "asymmetry": 0.06, "isotope": "17O", "quadrupole_coupling_size_MHz": 5.38, "highest_NQR_line_MHz": 1.61}, "O3": {"Vzz_1e21_V_per_m2": -13.4, "asymmetry": 0.83, "isotope": "17O", "quadrupole_coupling_size_MHz": 8.32, "highest_NQR_line_MHz": 2.26}, "O4": {"Vzz_1e21_V_per_m2": -13.8, "asymmetry": 0.76, "isotope": "17O", "quadrupole_coupling_size_MHz": 8.55, "highest_NQR_line_MHz": 2.35}, "O5": {"Vzz_1e21_V_per_m2": 9.41, "asymmetry": 0.26, "isotope": "17O", "quadrupole_coupling_size_MHz": 5.82, "highest_NQR_line_MHz": 1.72}, "O6": {"Vzz_1e21_V_per_m2": -10.6, "asymmetry": 0.92, "isotope": "17O", "quadrupole_coupling_size_MHz": 6.54, "highest_NQR_line_MHz": 1.75}, "O7": {"Vzz_1e21_V_per_m2": -11.7, "asymmetry": 0.83, "isotope": "17O", "quadrupole_coupling_size_MHz": 7.21, "highest_NQR_line_MHz": 1.96}, "O8": {"Vzz_1e21_V_per_m2": 8.32, "asymmetry": 0.12, "isotope": "17O", "quadrupole_coupling_size_MHz": 5.15, "highest_NQR_line_MHz": 1.54}}}, "ground_state": {"method": "r²SCAN+rVV10", "program": "dft", "energy_above_hull_meV_per_atom": 0, "magnetic_order": "none"}, "notes_on_the_results": {"notes": ["Where the asymmetry is near 1, Vzz's sign and axis say little."]}, "run_times": {"this_property": ["r²SCAN+rVV10 single point with electric field gradients (74 atoms, 80 k-points): 28 s on 16 vCPUs (AMD EPYC)."]}}